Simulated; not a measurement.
{"formula": "Hf2N", "space_group": "I4_1/amd", "property": "band gap", "method": {"name": "HSE06, without phonons or spin–orbit coupling", "program": "dft", "known_error": "In our tests HSE06 closed several narrow gaps, of up to 0.3 eV, and an optical one of 0.75 eV. A zero can also be false where the real crystal has a lower symmetry."}, "notes": ["The calculation keeps the crystal's symmetry, so it could miss a gap that needs orbitals or charges to order, or atoms to pair."], "caution": "The crystal's structure or ground state is in some doubt; see the notes after the results.", "values": {"band_gap_eV": 0.0}, "structure": {"origin_choice": 2, "cell": {"a": 4.457, "c": 9.388}, "sites": [["Hf", "8e", 0, 0.25, 0.111], ["N", "4a", 0, 0.75, 0.125]], "relaxed_in": "r²SCAN", "starting_structure": "a calculated one from the Alexandria database"}, "ground_state": {"method": "r²SCAN", "program": "dft", "energy_above_hull_meV_per_atom": 40, "band_gap_eV": 0.0, "band_gap_with_spin_orbit_eV": 0.0, "magnetic_order": "none"}, "notes_on_the_results": {"notes": ["The remaining notes are on the crystal's structure and ground state.", "Another structure of this formula, one from OQMD in space group Pnnm, lies 34 meV per atom below the crystal."]}, "run_times": {"this_property": ["HSE06 single point with band energies (6 atoms, 147 k-points, bands at 7 k-points): 20 s on 16 vCPUs (AMD EPYC)."]}}